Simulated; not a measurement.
{"formula": "Mn2FeSn", "space_group": "Imm2", "property": "electric field gradients and quadrupole couplings", "method": {"name": "r²SCAN", "program": "dft", "known_error": "In our tests on 74 crystals, none a known magnet or with a U, 83 quadrupole couplings lay typically 10% from the measured ones, but small ones can be far off, and in four salts with nearly degenerate d orbitals Fe's Mössbauer splittings were mostly 1.6 to 3 times too large."}, "notes": ["The gradients are for atoms at rest. Vzz is the tensor's principal value of largest size. A coupling is the size of eQVzz/h, for the isotope's tabulated quadrupole moment Q (Stone, IAEA, INDC(NDS)-0833, 2021). A site's number counts its element's sites in the structure's order.", "Spin–orbit coupling is left out, which can move the gradients at and beside Sn. In our tests it moved some heavy elements' by next to nothing, and Bi's in Bi₂Se₃ by over half.", "The gradients are those of the magnetic state, whose order, uneven filling of the orbitals or slight distortion can give a site a gradient or an asymmetry that the structure's symmetry forbids. Where it makes a site's atoms differ, the largest is given. An NQR line leaves out the hyperfine field of that order, which would split it.", "The remaining notes are on the crystal's structure and ground state.", "r²SCAN puts the magnetic metals Cr, Fe and Co too low in energy beside many of their compounds, so one that has been made can seem unstable, most of all where that element is among its competing phases.", "r²SCAN can give a metal moments that are too large, or that the real one lacks, and can choose the wrong order.", "r²SCAN's large moments on Mn made several metals' volumes over 5% too large in our tests."], "caution": "Some of these results are doubtful; see the notes after them.", "values": {"sites": {"Mn1": {"Vzz_1e21_V_per_m2": 3.19, "asymmetry": 0.52, "Vzz_axis": "along c", "isotope": "55Mn", "quadrupole_coupling_size_MHz": 25.4, "highest_NQR_line_MHz": 7.28}, "Mn2": {"Vzz_1e21_V_per_m2": -2.28, "asymmetry": 0.62, "Vzz_axis": "along c", "isotope": "55Mn", "quadrupole_coupling_size_MHz": 18.2, "highest_NQR_line_MHz": 5.12}, "Fe": {"Vzz_1e21_V_per_m2": -2.28, "asymmetry": 0.65}, "Sn": {"Vzz_1e21_V_per_m2": 2.53, "asymmetry": 0.11}}}, "structure": {"cell": {"a": 3.843, "b": 4.097, "c": 7.793}, "sites": [["Mn", "2a", 0, 0, 0], ["Mn", "2b", 0, 0.5, 0.2537], ["Fe", "2a", 0, 0, 0.5073], ["Sn", "2b", 0, 0.5, 0.7519]], "relaxed_in": "r²SCAN", "starting_structure": "a calculated one from the Alexandria database"}, "ground_state": {"method": "r²SCAN", "program": "dft", "energy_above_hull_meV_per_atom": 58, "magnetic_order": "antiferromagnetic"}, "notes_on_the_results": {"notes": ["By Löwdin's projections, Mn1's d orbitals hold 5.72 electrons, and dxy + dx²−y² − (dxz + dyz)/2 − dz² is +0.08, with z along the axis of Vzz; Mn2's d orbitals hold 5.64 electrons, and dxy + dx²−y² − (dxz + dyz)/2 − dz² is −0.01, with z along the axis of Vzz. These counts move charge from anions to cations, so they compare only between sites with like neighbours, and to about 0.03 electron. A positive imbalance makes Vzz more positive, but uneven p orbitals, which aren't counted, often outweigh it.", "At Fe and Sn, a coarser mesh of k-points may change the gradient by up to a quarter, or by 0.04 × 10²¹ V/m² where it is small.", "The remaining notes are on the crystal's structure and ground state.", "The crystal's relaxation began in space group F-43m with 4 atoms in the primitive cell, and didn't keep that symmetry."]}, "run_times": {"this_property": ["r²SCAN single point with electric field gradients, 2 runs (8 atoms, spin-polarised): 66 s (1,568 k-points) and 1.9 min (3,240 k-points) on 16 vCPUs (AMD EPYC).", "r²SCAN single point (8 atoms, 720 k-points, spin-polarised): 43 s on 16 vCPUs (AMD EPYC).", "Together these used 60 vCPU-minutes."]}}